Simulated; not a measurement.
{"material": "amorphous ScYO₃ on monolayer WSe₂", "family": "amorphous insulators on monolayer channels", "design": {"channel": "WSe2", "host": "Sc", "guest": "Y", "share": 0.5, "nitrogen": 0}, "what": "one periodic stack of amorphous ScYO₃ and monolayer WSe₂, with two interfaces", "formula": "Sc24W12Y24H8O76Se24", "method": "A stack is periodic, with one perfect trigonal prismatic sheet of 12 formula units between the two faces of a film of the insulator. The film was melted and quenched alone by the learned potential PET-MAD, with every mass set to 25 u, and four hydrogens on each face, which extra anions balance (two H₂O in an oxide). Restraints kept it within 21 Å, the anions apart, and each hydrogen on an anion near its face. That potential, with D3's dispersion, laid the sheet on the film and set the stack's height. Then r²SCAN+rVV10 relaxed its atoms for up to about eight steps at Γ, and r²SCAN at one other k-point lined up the sheet and the film's middle by the potentials at their atoms. The insulator's edges are medians over 6 cells of the glass alone, which PET-MAD quenched and r²SCAN relaxed. They are from PBE0 with 1/ε∞ of exact exchange, in one snapshot of PET-MAD's zero-point and 300 K vibrations. The sheet is cut from the 2H crystal, as r²SCAN+rVV10 relaxes that. Its edges are the free sheet's in HSE06, each moved as spin–orbit coupling moves r²SCAN's. The code is our DFT code, but for the crystal, the spin–orbit shifts and the glass's ε∞, which are VASP's.", "check_against_measurements": {"summary": "This method failed its check, against 20 barriers for holes by photoemission on MoS₂ and WS₂ of one or more layers. A change of insulator was 1.31 eV off (root mean square), where 0.5 was allowed and predicting no change gives 1.28. The values were 1.0 eV off, and the worst, one each of TiO₂ and ZnO, 2.5 eV. Three changes of channel on silica were 0.95 eV off, against 0.57. Six conduction edges by internal photoemission were from 0.4 eV too low to 1.4 eV too high. These figures are from before hydrogen was tethered to the anions in the melt. The channel's gap, which the barrier for electrons subtracts, is unchecked, as are the density, the permittivity and the bonds.", "properties": {}}, "caveats": ["The barriers rest on the dipoles of the film's faces, which the potential and the assumed amount of hydrogen set, and the standard errors leave that out. The potential feels no long-range field, and nothing keeps a film unpolarised. So a stack's barriers are for the film's middle, between faces whose own can differ by 2 eV. An insulator that is grown on a sheet may meet it quite differently, and its screening of the sheet's gap isn't included.", "A stack has a gap if r²SCAN gives it over 0.3 eV at its one k-point. The others are averaged in, and the mean is unsound if they are the majority.", "By our own rule, a cell is partly crystallised if its cations' strongest Bragg peak is over half a perfect crystal's. Glassy ones have 0.15 to 0.4 of it, and some lie between.", "The hybrid's gaps of these glasses can miss those of real films by about 2 eV either way. Silica's is 9.9 eV against a measured 8.9 (Afanas'ev and Stesmans, 2000).", "The quick quench leaves defects in some films, such as molecules of water, or silicon with under four anions."], "this_stack": {"electron_barrier_ev": 2.439, "hole_barrier_ev": 1.679, "r2scan_gap_at_one_k_point_ev": 2.143}, "mean_of_all_stacks": {"electron_barrier_ev": 2.62, "hole_barrier_ev": 1.496, "percent_with_a_gap": 100.0}, "partly_crystallised": false, "strongest_bragg_peak_of_the_cations": 0.35, "closest_pair_across_without_hydrogen": {"atoms": "Se–O", "angstrom": 2.98}, "hydrogens_on_no_anion": 0, "oxygens_with_two_or_more_hydrogens": 0, "quench_ps": 14.7, "structure_from_learned_potential": {"lattice_angstrom": [[11.424, 0.0, 0.0], [-5.712, 9.894, 0.0], [0.0, 0.0, 24.321]], "sites_fractional": [["W", 0.1922, 0.6928, 0.0657], ["Se", 0.8568, 0.357, 0.998], ["Se", 0.8574, 0.3582, 0.1355], ["W", 0.3586, 0.0245, 0.0672], ["Se", 0.0239, 0.6916, 0.9982], ["Se", 0.0246, 0.6908, 0.1344], ["W", 0.1922, 0.1913, 0.0674], ["Se", 0.8584, 0.8578, 0.9986], ["Se", 0.8577, 0.8575, 0.1354], ["W", 0.3573, 0.5241, 0.0666], ["Se", 0.0255, 0.1909, 0.9986], ["Se", 0.0257, 0.1927, 0.1351], ["W", 0.524, 0.8569, 0.0664], ["Se", 0.1906, 0.5238, 0.998], ["Se", 0.1901, 0.5256, 0.1339], ["W", 0.5247, 0.3579, 0.0668], ["Se", 0.1917, 0.0245, 0.9987], ["Se", 0.1915, 0.0241, 0.1358], ["W", 0.6913, 0.6911, 0.0666], ["Se", 0.3576, 0.3571, 0.9985], ["Se", 0.3586, 0.3593, 0.1351], ["W", 0.8591, 0.0245, 0.0669], ["Se", 0.5238, 0.6899, 0.9985], ["Se", 0.5235, 0.6899, 0.1346], ["W", 0.6911, 0.1924, 0.0671], ["Se", 0.359, 0.8591, 0.9977], ["Se", 0.359, 0.8574, 0.1347], ["W", 0.8572, 0.5235, 0.0665], ["Se", 0.5242, 0.1908, 0.9985], ["Se", 0.5246, 0.192, 0.1358], ["W", 0.025, 0.8585, 0.0671], ["Se", 0.6909, 0.5247, 0.9978], ["Se", 0.6917, 0.5249, 0.135], ["W", 0.0228, 0.3576, 0.0666], ["Se", 0.6919, 0.0246, 0.9987], ["Se", 0.6909, 0.0241, 0.1344], ["Y", 0.7928, 0.6801, 0.4412], ["O", 0.1633, 0.0895, 0.359], ["O", 0.097, 0.316, 0.3408], ["O", 0.7502, 0.9517, 0.3446], ["O", 0.185, 0.9428, 0.5444], ["O", 0.5913, 0.6042, 0.5427], ["O", 0.5816, 0.5757, 0.7589], ["Sc", 0.9415, 0.9428, 0.349], ["Sc", 0.6661, 0.4014, 0.5361], ["O", 0.5516, 0.2019, 0.5632], ["Sc", 0.3725, 0.8044, 0.4273], ["Sc", 0.2673, 0.9121, 0.6192], ["Sc", 0.3276, 0.093, 0.3949], ["O", 0.2806, 0.4425, 0.4159], ["O", 0.6171, 0.082, 0.2706], ["O", 0.9612, 0.974, 0.5864], ["O", 0.2563, 0.1959, 0.773], ["O", 0.258, 0.2273, 0.2514], ["O", 0.0726, 0.5148, 0.5387], ["Sc", 0.4441, 0.456, 0.584], ["Y", 0.7809, 0.0857, 0.4162], ["O", 0.8706, 0.8064, 0.7833], ["O", 0.9816, 0.0351, 0.2734], ["Y", 0.4203, 0.9171, 0.302], ["Y", 0.0326, 0.139, 0.7759], ["O", 0.3234, 0.502, 0.7695], ["Y", 0.1295, 0.4702, 0.7519], ["O", 0.2962, 0.1258, 0.6355], ["Y", 0.1058, 0.1407, 0.6412], ["O", 0.4901, 0.0433, 0.6828], ["Y", 0.6138, 0.248, 0.6475], ["O", 0.5842, 0.6628, 0.4269], ["Sc", 0.128, 0.2331, 0.4107], ["O", 0.0326, 0.3196, 0.8198], ["O", 0.984, 0.2257, 0.5963], ["O", 0.8076, 0.5416, 0.7693], ["O", 0.653, 0.4104, 0.2712], ["O", 0.5712, 0.9412, 0.4469], ["Y", 0.4603, 0.444, 0.4488], ["Y", 0.8312, 0.6285, 0.2938], ["O", 0.5354, 0.321, 0.7262], ["O", 0.6904, 0.7112, 0.6721], ["O", 0.1428, 0.72, 0.6016], ["Sc", 0.5981, 0.7253, 0.3404], ["O", 0.0206, 0.8048, 0.445], ["O", 0.8095, 0.8287, 0.5026], ["Y", 0.9407, 0.3887, 0.3192], ["Sc", 0.7894, 0.8774, 0.7283], ["Sc", 0.2032, 0.5067, 0.4775], ["O", 0.0543, 0.4861, 0.6661], ["O", 0.7634, 0.2704, 0.721], ["Y", 0.4428, 0.3275, 0.2992], ["O", 0.4553, 0.5237, 0.3216], ["Sc", 0.9537, 0.5591, 0.6149], ["O", 0.6595, 0.7386, 0.8835], ["O", 0.6686, 0.4728, 0.4602], ["O", 0.7132, 0.7259, 0.2609], ["Y", 0.7819, 0.7281, 0.5886], ["O", 0.9092, 0.2333, 0.2569], ["O", 0.2874, 0.8926, 0.3796], ["Y", 0.3427, 0.0929, 0.7239], ["O", 0.4854, 0.3016, 0.3879], ["O", 0.5975, 0.8666, 0.7182], ["O", 0.8179, 0.3568, 0.6035], ["O", 0.813, 0.0427, 0.7719], ["O", 0.7249, 0.2845, 0.4809], ["O", 0.8573, 0.532, 0.3725], ["O", 0.5581, 0.403, 0.8378], ["Sc", 0.3502, 0.135, 0.5274], ["O", 0.7654, 0.0824, 0.5157], ["O", 0.7381, 0.0842, 0.6495], ["O", 0.3841, 0.1009, 0.3103], ["O", 0.788, 0.7438, 0.3588], ["O", 0.5437, 0.8264, 0.2617], ["O", 0.245, 0.8344, 0.251], ["O", 0.7684, 0.2431, 0.3691], ["Y", 0.6758, 0.3321, 0.7902], ["O", 0.6463, 0.8505, 0.5888], ["Y", 0.9079, 0.3079, 0.5252], ["O", 0.1259, 0.6605, 0.7775], ["O", 0.9529, 0.0454, 0.4219], ["Sc", 0.5699, 0.0734, 0.5108], ["Sc", 0.4197, 0.3881, 0.782], ["Y", 0.5857, 0.7785, 0.5019], ["O", 0.4557, 0.3378, 0.5257], ["Sc", 0.817, 0.0283, 0.5843], ["Sc", 0.2781, 0.5256, 0.3367], ["Y", 0.0289, 0.9759, 0.4954], ["O", 0.292, 0.4567, 0.5393], ["O", 0.3689, 0.7339, 0.6561], ["Sc", 0.532, 0.9065, 0.6361], ["Sc", 0.6965, 0.3534, 0.4063], ["O", 0.353, 0.4816, 0.6493], ["Y", 0.7099, 0.6303, 0.8304], ["O", 0.9849, 0.9975, 0.7038], ["O", 0.8745, 0.611, 0.5452], ["O", 0.9452, 0.5375, 0.2548], ["Y", 0.1815, 0.0082, 0.2727], ["Y", 0.7707, 0.0149, 0.2597], ["Sc", 0.6906, 0.543, 0.6981], ["Y", 0.001, 0.7455, 0.7378], ["O", 0.4203, 0.0718, 0.4664], ["Sc", 0.1419, 0.6293, 0.2499], ["Sc", 0.9087, 0.2804, 0.6618], ["Sc", 0.0975, 0.2574, 0.2632], ["Sc", 0.6647, 0.0594, 0.7367], ["O", 0.2287, 0.1593, 0.4665], ["Sc", 0.091, 0.7283, 0.3772], ["O", 0.3669, 0.6991, 0.496], ["O", 0.1353, 0.6008, 0.3327], ["Y", 0.0959, 0.722, 0.5128], ["O", 0.0559, 0.2673, 0.7085], ["O", 0.8856, 0.6511, 0.6637], ["O", 0.0255, 0.306, 0.4567], ["O", 0.6264, 0.4498, 0.6216], ["O", 0.1947, 0.8921, 0.7021], ["Y", 0.234, 0.5657, 0.605], ["Y", 0.4688, 0.6473, 0.7071], ["O", 0.4162, 0.7372, 0.3586], ["O", 0.5449, 0.0979, 0.7968], ["O", 0.1619, 0.6589, 0.44], ["O", 0.1966, 0.4815, 0.2573], ["O", 0.4382, 0.9416, 0.5728], ["O", 0.0261, 0.8186, 0.3175], ["H", 0.6848, 0.3757, 0.2422], ["H", 0.6584, 0.6925, 0.2283], ["H", 0.5103, 0.761, 0.2324], ["H", 0.6482, 0.1684, 0.2877], ["H", 0.5152, 0.0474, 0.8305], ["H", 0.6606, 0.8146, 0.9009], ["H", 0.0479, 0.3439, 0.858], ["H", 0.2153, 0.7364, 0.7713]]}, "structure_after_r2scan": {"lattice_angstrom": [[11.424, 0.0, 0.0], [-5.712, 9.894, 0.0], [0.0, 0.0, 24.321]], "sites_fractional": [["W", 0.2256, 0.7103, 0.0613], ["Se", 0.8905, 0.374, 0.9929], ["Se", 0.8906, 0.3756, 0.1314], ["W", 0.3914, 0.0413, 0.0623], ["Se", 0.0574, 0.709, 0.9931], ["Se", 0.0568, 0.7067, 0.1299], ["W", 0.2257, 0.2093, 0.063], ["Se", 0.8912, 0.8757, 0.9932], ["Se", 0.8902, 0.8738, 0.1312], ["W", 0.391, 0.5409, 0.0621], ["Se", 0.0585, 0.2088, 0.9943], ["Se", 0.0584, 0.2098, 0.1311], ["W", 0.5565, 0.8739, 0.062], ["Se", 0.2244, 0.5416, 0.9933], ["Se", 0.2248, 0.5439, 0.1302], ["W", 0.5575, 0.3755, 0.0619], ["Se", 0.2246, 0.0423, 0.994], ["Se", 0.2243, 0.041, 0.1313], ["W", 0.7246, 0.7087, 0.0615], ["Se", 0.3906, 0.3746, 0.9933], ["Se", 0.3923, 0.3759, 0.1316], ["W", 0.8917, 0.0412, 0.0626], ["Se", 0.5564, 0.7073, 0.9934], ["Se", 0.5577, 0.7074, 0.1303], ["W", 0.7252, 0.2092, 0.0624], ["Se", 0.3921, 0.8763, 0.9928], ["Se", 0.3913, 0.875, 0.1309], ["W", 0.8904, 0.5404, 0.0614], ["Se", 0.5581, 0.2085, 0.9936], ["Se", 0.558, 0.2091, 0.1311], ["W", 0.0572, 0.8753, 0.0622], ["Se", 0.7239, 0.542, 0.9926], ["Se", 0.7252, 0.5423, 0.1304], ["W", 0.0567, 0.3758, 0.0623], ["Se", 0.7249, 0.0415, 0.994], ["Se", 0.7235, 0.0406, 0.1307], ["Y", 0.7687, 0.6759, 0.4531], ["O", 0.1449, 0.0773, 0.3607], ["O", 0.078, 0.3094, 0.3407], ["O", 0.7273, 0.9281, 0.349], ["O", 0.1696, 0.9407, 0.5443], ["O", 0.6118, 0.5999, 0.5436], ["O", 0.5869, 0.5759, 0.7608], ["Sc", 0.9213, 0.9267, 0.3523], ["Sc", 0.661, 0.3994, 0.5363], ["O", 0.545, 0.2, 0.5633], ["Sc", 0.3553, 0.803, 0.4269], ["Sc", 0.2447, 0.9103, 0.6196], ["Sc", 0.3102, 0.0824, 0.3953], ["O", 0.2659, 0.4376, 0.4137], ["O", 0.6048, 0.0697, 0.2881], ["O", 0.9436, 0.9589, 0.5905], ["O", 0.259, 0.1974, 0.7773], ["O", 0.2354, 0.2151, 0.2509], ["O", 0.0662, 0.5081, 0.5399], ["Sc", 0.4546, 0.4615, 0.5859], ["Y", 0.7543, 0.0606, 0.4198], ["O", 0.871, 0.7991, 0.7837], ["O", 0.9594, 0.0218, 0.2773], ["Y", 0.3953, 0.905, 0.2995], ["Y", 0.0402, 0.149, 0.7769], ["O", 0.3294, 0.4961, 0.7667], ["Y", 0.1422, 0.4764, 0.7433], ["O", 0.2868, 0.124, 0.6347], ["Y", 0.0897, 0.1314, 0.6406], ["O", 0.494, 0.05, 0.6969], ["Y", 0.6103, 0.2408, 0.649], ["O", 0.5557, 0.6474, 0.4323], ["Sc", 0.1127, 0.2272, 0.4098], ["O", 0.0411, 0.3343, 0.8143], ["O", 0.9663, 0.2074, 0.5941], ["O", 0.8106, 0.5389, 0.7709], ["O", 0.6279, 0.4094, 0.2683], ["O", 0.5504, 0.9173, 0.453], ["Y", 0.4362, 0.4232, 0.4501], ["Y", 0.8064, 0.6169, 0.2963], ["O", 0.5337, 0.3179, 0.7297], ["O", 0.694, 0.7108, 0.6733], ["O", 0.1365, 0.7183, 0.6006], ["Sc", 0.5789, 0.7088, 0.3504], ["O", 0.0014, 0.7961, 0.4473], ["O", 0.7907, 0.841, 0.5071], ["Y", 0.9198, 0.3765, 0.3173], ["Sc", 0.7954, 0.8783, 0.7311], ["Sc", 0.19, 0.504, 0.4759], ["O", 0.0553, 0.481, 0.6602], ["O", 0.7657, 0.27, 0.7209], ["Y", 0.4203, 0.3141, 0.2993], ["O", 0.4368, 0.5148, 0.3213], ["Sc", 0.9519, 0.5523, 0.6131], ["O", 0.6754, 0.7565, 0.8809], ["O", 0.6495, 0.463, 0.4593], ["O", 0.6937, 0.7314, 0.2663], ["Y", 0.791, 0.7287, 0.5925], ["O", 0.8864, 0.2163, 0.2556], ["O", 0.265, 0.8806, 0.3796], ["Y", 0.3322, 0.0964, 0.7222], ["O", 0.468, 0.2873, 0.3878], ["O", 0.6016, 0.8677, 0.7216], ["O", 0.8111, 0.3515, 0.6037], ["O", 0.822, 0.0416, 0.7747], ["O", 0.7209, 0.2905, 0.4824], ["O", 0.845, 0.514, 0.3691], ["O", 0.5655, 0.4049, 0.8407], ["Sc", 0.3412, 0.1299, 0.529], ["O", 0.7458, 0.0804, 0.5174], ["O", 0.7271, 0.0787, 0.6494], ["O", 0.361, 0.088, 0.3099], ["O", 0.767, 0.7231, 0.3666], ["O", 0.5167, 0.8367, 0.2454], ["O", 0.2192, 0.8264, 0.2469], ["O", 0.7557, 0.2288, 0.373], ["Y", 0.6794, 0.3297, 0.7927], ["O", 0.6091, 0.8383, 0.5916], ["Y", 0.8969, 0.3005, 0.5262], ["O", 0.1365, 0.6633, 0.7702], ["O", 0.938, 0.0407, 0.423], ["Sc", 0.5497, 0.0545, 0.5169], ["Sc", 0.426, 0.388, 0.7849], ["Y", 0.5366, 0.7396, 0.5102], ["O", 0.4423, 0.3322, 0.5291], ["Sc", 0.792, 0.0085, 0.5824], ["Sc", 0.2584, 0.5175, 0.3346], ["Y", 0.0154, 0.9719, 0.4959], ["O", 0.3404, 0.5104, 0.5298], ["O", 0.3554, 0.73, 0.6679], ["Sc", 0.5175, 0.9071, 0.6466], ["Sc", 0.6844, 0.3455, 0.4076], ["O", 0.353, 0.4922, 0.6447], ["Y", 0.7152, 0.6289, 0.8322], ["O", 0.9916, 0.998, 0.7076], ["O", 0.8709, 0.608, 0.5444], ["O", 0.9202, 0.5276, 0.2534], ["Y", 0.1578, 0.996, 0.2735], ["Y", 0.7447, 0.9942, 0.2637], ["Sc", 0.6925, 0.5396, 0.7004], ["Y", 0.0006, 0.7402, 0.7387], ["O", 0.4049, 0.0556, 0.4682], ["Sc", 0.1168, 0.6198, 0.2474], ["Sc", 0.9039, 0.275, 0.6604], ["Sc", 0.0744, 0.2448, 0.2631], ["Sc", 0.6726, 0.0623, 0.7427], ["O", 0.2212, 0.1592, 0.4666], ["Sc", 0.0642, 0.7101, 0.3768], ["O", 0.3242, 0.7203, 0.5057], ["O", 0.1186, 0.5958, 0.3288], ["Y", 0.0984, 0.7207, 0.5111], ["O", 0.0543, 0.2638, 0.705], ["O", 0.885, 0.6451, 0.6639], ["O", 0.0296, 0.3038, 0.4631], ["O", 0.6179, 0.4411, 0.6252], ["O", 0.1899, 0.8921, 0.7016], ["Y", 0.2454, 0.5894, 0.6014], ["Y", 0.4759, 0.6479, 0.7071], ["O", 0.4011, 0.7316, 0.3572], ["O", 0.6007, 0.1114, 0.8141], ["O", 0.142, 0.6387, 0.4356], ["O", 0.1691, 0.4681, 0.2548], ["O", 0.423, 0.9489, 0.5843], ["O", 0.002, 0.8052, 0.3185], ["H", 0.6658, 0.3668, 0.2459], ["H", 0.633, 0.6881, 0.2358], ["H", 0.4817, 0.7443, 0.2342], ["H", 0.6458, 0.1414, 0.3155], ["H", 0.5843, 0.0601, 0.8473], ["H", 0.6857, 0.8451, 0.8811], ["H", 0.0705, 0.3703, 0.8507], ["H", 0.2192, 0.7364, 0.7546]]}, "definitions": "The barrier for holes is the channel's valence edge less the insulator's, and that for electrons is the insulator's conduction edge less the channel's. By our own rule, the glass's valence edge passes over one filled level for every 20 anions, which in oxides usually puts it 0.2 to 0.7 eV under the highest, and with nitrogen can put it further. Its conduction edge passes over up to as many empty levels that are spread over fewer than ten atoms.", "run_times": ["r²SCAN and HSE06 on the channel in our DFT code, 2 runs (3 to 12 atoms): 24 to 45 s each on 16 vCPUs (AMD EPYC, Intel Xeon).", "melt, quench and vibrations of the glass with PET-MAD, 6 runs (100 atoms): 1,968 to 2,043 s each on 4 vCPUs (AMD EPYC).", "r²SCAN relaxation of the glass in our DFT code, 6 runs (100 atoms): 74 to 296 s each on 16 vCPUs (AMD EPYC).", "levels of the glass in our DFT code, once with HSE06 and twice with dielectric-dependent PBE0, 6 runs (100 atoms): 212 to 437 s each on 16 vCPUs (AMD EPYC, Intel Xeon).", "melt and quench of the film with PET-MAD, 16 runs (132 atoms): 1,889 to 3,688 s each on 4 vCPUs (AMD EPYC).", "relaxation of the sheet on the film with PET-MAD and D3, 16 runs (168 atoms): 453 to 972 s each on 4 vCPUs (AMD EPYC).", "r²SCAN+rVV10 relaxation of the stack in our DFT code, 16 runs (168 atoms): 81 to 257 s each on 16 vCPUs (AMD EPYC, Intel Xeon)."]}